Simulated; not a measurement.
{"material": "amorphous SiO₂/largely crystalline HfO₂ with an oxide layer of 75% Li and 25% Dy", "family": "dipole layers between amorphous silica and largely crystalline hafnia", "design": {"dopant": "Li", "codopant": "Dy", "share": 25}, "added_cations_1e14_per_cm2": {"Dy": 1.81, "Li": 5.44}, "method": "Learned potentials made this structure. NEP89 quenched the two films, and PET-MAD relaxed them, and then, with every mass set to 25 u, melted the middle of the stack at 5000 K, held it at 3200 K for 4.5 ps, cooled it to 1400 K in 9 ps and then to 100 K, and relaxed it. r²SCAN in our DFT code at 500 eV (PAW, Γ point, dipole correction) then relaxed it for up to 12 steps, towards 0.12 eV/Å. Atoms tagged 0 stayed where the potentials put them, and those tagged 2 moved as one body. The undoped stacks' and crystalline oxides' values were calculated beforehand in our DFT code, with the same PAW files. A threshold shift is the vacuum step of a blank, which is the same stack with a layer of HfO₂, less this stack's. The learned potential is poor for open 4f shells, so it melted Y in place of Dy, and only the DFT relaxation tells the two apart. There Dy is trivalent, with its 4f electrons held in the core, so their levels are left out of the gap.", "check_against_measurements": "This method missed its check: for six elements, differences between mean shifts were 0.32 V off, where 0.25 was allowed and predicting no change gives 0.44. That supports a large change's direction, and not its size. The other quantities are unchecked. Measured with Dy alone, in other stacks: about −0.25 V from a 1 nm cap, of which an unknown share reached the interface (Van Elshocht et al., Journal of Vacuum Science and Technology B 27, 209, 2009). No measured shift was compared for Li.", "limits": "There is no silicon channel, gate metal or fixed charge, and the layer was put at the interface by hand. The potentials have no explicit long-range electrostatics. PET-MAD's energies favour large dipoles more than r²SCAN's do, so it probably exaggerates differences between layers. The slab's free faces can set its gap. The melt's height is fixed by an assumed volume for each oxide, which the added thickness mostly repeats.", "note": "This is one small glass. Its step scatters from glass to glass by 0.6 to 1.2 V, depending on the layer, so only the mean of many is a prediction. A state's shares are as our DFT code divides it among the atoms, and another division would give other shares.", "caution": "Some of these results are doubtful; see the notes after them.", "zero_of_the_shifts": "The blank only adds HfO₂ to HfO₂, which should shift nothing, yet its vacuum step lies 0.26 ± 0.05 V from that of the stack with no layer, for an unknown cause. So the zero of these shifts is unsure by about that much, and those from the blank were mostly more negative than the measured ones.", "threshold_shift_of_all_cells_V": {"mean": -0.707, "standard_error": 0.075, "cells": 128, "mean_from_the_stack_with_no_layer": -0.443}, "r2SCAN": {"vacuum_step_hafnia_less_silica_eV": -0.835, "slab_gap_eV": 3.551, "highest_filled_state_shares": {"Si": 0.0, "O": 0.94, "Hf": 0.06, "Dy": 0.0, "Li": 0.0}, "lowest_empty_state_shares": {"Si": 0.0, "O": 0.4, "Hf": 0.59, "Dy": 0.01, "Li": 0.0}, "threshold_shift_V": -0.325, "largest_force_left_eV_per_angstrom": 0.118, "dopants": {"Dy": {"effective_coordination_number": 4.75, "oxygen_bond_angstrom": 2.241, "share_of_its_oxygens_on_Si": 0.22, "share_of_its_oxygens_on_Hf": 0.89}, "Li": {"effective_coordination_number": 3.46, "oxygen_bond_angstrom": 2.027, "share_of_its_oxygens_on_Si": 0.57, "share_of_its_oxygens_on_Hf": 0.76}}, "Si_O_Si_bridges": 41, "oxygens_on_one_Si": 14, "O_O_bonds": 0}, "structure_from_the_learned_potentials": {"cell_angstrom": [10.5, 10.5, 28.0], "elements": "Si Si O O Si O Si O Si Si O O O O O O Si O O Si O O Si O O O O O Si O O O O Si O O Si Si O O Si O Si Si O O Si Si O O O O O O Si O O O O O O O Si O O Si O Si Si O O Si O O O O O O Hf O Hf O O O Hf O O O O O O O Hf O O Hf O O O Hf O Hf Hf Hf Hf O Hf O Hf Hf O Hf O O O O O Hf O O Hf Hf O O Hf Hf O O O O O O O O O Hf Hf O O O Hf O Hf Hf Dy Li O Li O O Dy O Li Li Li O Li O", "tags": "01010000111000011101111001001111111001100001110001010110001110011110111022211112211121111122122211112122122121122121211221212111121112221121111211111111111111", "positions_angstrom": [[4.026, 0.804, 5.998], [8.848, 4.419, 10.294], [7.85, 9.579, 5.152], [8.017, 5.68, 9.682], [6.425, 9.243, 5.909], [7.815, 1.216, 8.366], [9.622, 6.257, 5.827], [5.628, 2.714, 8.645], [5.626, 7.564, 11.251], [2.373, 2.412, 10.557], [0.895, 6.189, 11.952], [0.784, 2.546, 5.307], [5.471, 4.987, 5.358], [0.204, 5.222, 5.126], [9.85, 6.064, 7.446], [6.137, 7.533, 9.68], [6.892, 2.027, 9.42], [1.813, 9.875, 9.278], [6.724, 6.075, 7.419], [6.608, 6.128, 9.036], [10.156, 4.272, 9.348], [3.624, 3.446, 10.209], [0.79, 7.257, 10.813], [9.876, 7.841, 5.48], [8.093, 5.905, 5.317], [1.247, 0.041, 13.791], [2.8, 4.302, 5.246], [1.184, 4.244, 7.32], [5.174, 10.298, 16.225], [5.349, 3.404, 12.534], [1.056, 6.499, 9.343], [2.016, 2.016, 9.032], [5.53, 2.666, 14.977], [4.602, 3.911, 8.972], [5.462, 5.108, 9.611], [3.598, 0.368, 7.531], [8.024, 10.09, 8.275], [1.559, 10.087, 10.866], [6.528, 6.552, 12.153], [4.524, 2.376, 5.842], [1.084, 0.961, 5.61], [5.212, 10.276, 5.525], [9.383, 9.387, 5.722], [9.156, 9.454, 11.047], [5.634, 9.147, 11.653], [2.503, 0.871, 11.244], [1.238, 4.073, 5.708], [2.177, 0.593, 8.32], [4.113, 4.438, 7.499], [5.289, 5.149, 20.072], [6.049, 7.687, 5.511], [4.15, 6.939, 11.52], [2.629, 0.649, 5.129], [8.281, 9.508, 9.715], [4.95, 2.172, 13.556], [6.734, 9.429, 7.512], [9.28, 9.691, 7.327], [1.032, 0.646, 7.198], [7.828, 3.11, 10.198], [1.272, 3.164, 11.396], [1.716, 8.539, 11.323], [10.432, 10.447, 5.028], [4.257, 4.004, 5.941], [3.348, 1.851, 13.69], [9.152, 4.582, 11.858], [6.466, 10.499, 11.828], [5.899, 0.886, 13.062], [0.467, 5.274, 8.34], [1.901, 1.433, 14.39], [4.814, 8.92, 17.119], [6.371, 0.966, 10.53], [6.55, 6.152, 5.824], [5.541, 9.766, 22.16], [8.007, 8.347, 20.817], [2.991, 9.89, 22.273], [9.746, 7.931, 11.013], [6.764, 0.025, 15.969], [0.266, 1.075, 20.29], [0.951, 4.478, 12.884], [0.014, 9.918, 22.316], [9.843, 1.343, 21.963], [6.37, 3.854, 17.656], [0.297, 8.164, 20.19], [8.592, 2.566, 19.245], [9.61, 4.681, 21.83], [8.056, 10.026, 12.144], [3.698, 4.186, 16.597], [7.45, 6.306, 18.823], [3.695, 2.975, 18.898], [0.264, 4.817, 20.184], [3.102, 6.547, 22.2], [8.031, 4.495, 20.646], [0.232, 8.924, 14.649], [0.606, 3.006, 22.109], [8.476, 6.373, 22.291], [6.762, 9.951, 20.59], [1.958, 10.233, 18.542], [9.298, 10.194, 15.09], [7.424, 7.66, 16.396], [4.639, 5.337, 12.646], [5.57, 1.291, 20.354], [8.966, 6.365, 15.58], [4.246, 8.229, 21.711], [1.936, 3.002, 20.584], [6.163, 7.749, 18.068], [2.758, 8.256, 20.297], [1.647, 9.953, 20.666], [1.883, 8.272, 15.727], [4.298, 1.043, 21.964], [9.997, 1.591, 18.321], [4.432, 9.802, 14.884], [9.668, 8.022, 21.868], [0.416, 6.433, 22.172], [4.934, 6.316, 17.283], [2.836, 4.794, 20.356], [8.462, 2.219, 13.591], [5.823, 1.733, 22.972], [3.811, 4.966, 18.404], [9.807, 10.162, 17.967], [8.693, 2.953, 22.672], [6.972, 6.321, 20.773], [9.215, 3.301, 14.966], [8.081, 0.863, 21.242], [7.675, 4.753, 15.249], [4.365, 4.93, 21.865], [8.109, 4.347, 18.407], [4.628, 0.989, 17.192], [9.95, 8.011, 16.474], [2.071, 6.261, 18.446], [3.522, 3.007, 22.034], [10.266, 5.002, 14.554], [7.135, 9.554, 18.523], [1.182, 2.734, 18.509], [5.594, 6.759, 22.147], [2.776, 1.138, 20.442], [1.729, 6.457, 20.602], [2.797, 1.476, 17.825], [9.513, 7.51, 13.957], [6.054, 4.286, 22.651], [2.011, 1.362, 16.012], [5.543, 4.431, 15.867], [0.726, 2.585, 14.064], [8.356, 9.507, 16.745], [6.883, 2.8, 21.732], [3.972, 7.76, 15.423], [7.54, 3.29, 12.339], [2.834, 4.828, 13.226], [7.612, 0.699, 14.374], [10.452, 10.464, 11.177], [9.494, 5.217, 17.261], [1.132, 8.323, 17.826], [5.508, 8.132, 20.017], [8.547, 6.508, 12.321], [0.632, 4.812, 18.194], [5.474, 2.19, 18.53], [5.002, 5.926, 14.512], [10.066, 1.254, 12.975], [9.217, 2.386, 16.681]]}, "structure_after_r2SCAN": {"cell_angstrom": [10.5, 10.5, 28.0], "elements": "Si Si O O Si O Si O Si Si O O O O O O Si O O Si O O Si O O O O O Si O O O O Si O O Si Si O O Si O Si Si O O Si Si O O O O O O Si O O O O O O O Si O O Si O Si Si O O Si O O O O O O Hf O Hf O O O Hf O O O O O O O Hf O O Hf O O O Hf O Hf Hf Hf Hf O Hf O Hf Hf O Hf O O O O O Hf O O Hf Hf O O Hf Hf O O O O O O O O O Hf Hf O O O Hf O Hf Hf Dy Li O Li O O Dy O Li Li Li O Li O", "tags": "01010000111000011101111001001111111001100001110001010110001110011110111022211112211121111122122211112122122121122121211221212111121112221121111211111111111111", "positions_angstrom": [[4.026, 0.804, 5.998], [8.845, 4.438, 10.295], [7.85, 9.579, 5.152], [8.039, 5.679, 9.623], [6.425, 9.243, 5.909], [7.815, 1.216, 8.366], [9.622, 6.257, 5.827], [5.628, 2.714, 8.645], [5.795, 7.604, 11.283], [2.495, 2.304, 10.602], [1.132, 5.991, 11.864], [0.784, 2.546, 5.307], [5.471, 4.987, 5.358], [0.204, 5.222, 5.126], [9.85, 6.064, 7.446], [6.193, 7.552, 9.684], [6.909, 2.036, 9.423], [1.874, 9.82, 9.236], [6.724, 6.075, 7.419], [6.624, 6.137, 9.029], [10.193, 4.296, 9.392], [3.668, 3.396, 10.201], [0.956, 7.147, 10.805], [9.876, 7.841, 5.48], [8.093, 5.905, 5.317], [1.853, -0.02, 13.875], [2.8, 4.302, 5.246], [1.184, 4.244, 7.32], [5.889, 10.137, 16.303], [5.718, 3.376, 12.508], [1.151, 6.47, 9.293], [1.973, 1.969, 9.111], [6.139, 2.685, 14.951], [4.62, 3.921, 8.972], [5.473, 5.124, 9.614], [3.598, 0.368, 7.531], [8.024, 10.09, 8.275], [1.752, 9.966, 10.84], [6.811, 6.655, 12.139], [4.524, 2.376, 5.842], [1.084, 0.961, 5.61], [5.212, 10.276, 5.525], [9.383, 9.387, 5.722], [9.344, 9.383, 11.029], [5.774, 9.178, 11.682], [2.718, 0.744, 11.21], [1.238, 4.073, 5.708], [2.177, 0.593, 8.32], [4.113, 4.438, 7.499], [6.094, 4.956, 20.189], [6.049, 7.687, 5.511], [4.398, 6.893, 11.671], [2.629, 0.649, 5.129], [8.454, 9.508, 9.699], [5.433, 2.18, 13.598], [6.734, 9.429, 7.512], [9.28, 9.691, 7.327], [1.032, 0.646, 7.198], [7.873, 3.107, 10.153], [1.48, 2.989, 11.61], [1.922, 8.412, 11.273], [10.432, 10.447, 5.028], [4.257, 4.004, 5.941], [3.859, 1.815, 13.794], [9.078, 4.612, 11.855], [6.69, 10.476, 11.833], [6.338, 0.886, 13.114], [0.467, 5.274, 8.34], [2.47, 1.344, 14.546], [5.576, 8.772, 17.225], [6.472, 0.938, 10.542], [6.55, 6.152, 5.824], [6.348, 9.582, 22.264], [8.814, 8.162, 20.921], [3.799, 9.705, 22.377], [9.922, 7.845, 11.036], [7.464, -0.089, 16.034], [1.052, 0.912, 20.379], [1.509, 4.452, 13.0], [0.822, 9.733, 22.42], [10.65, 1.158, 22.067], [7.004, 3.7, 17.804], [1.09, 7.98, 20.288], [9.249, 2.394, 19.405], [10.417, 4.496, 21.934], [8.254, 9.94, 12.131], [4.393, 4.034, 16.724], [8.188, 6.11, 18.891], [4.463, 2.768, 19.013], [1.087, 4.624, 20.3], [3.91, 6.363, 22.305], [8.838, 4.31, 20.75], [0.929, 8.86, 14.807], [1.414, 2.822, 22.214], [9.283, 6.188, 22.395], [7.57, 9.767, 20.694], [2.729, 10.017, 18.649], [9.974, 10.133, 15.202], [8.145, 7.564, 16.488], [5.154, 5.328, 12.725], [6.378, 1.106, 20.458], [9.682, 6.295, 15.759], [5.053, 8.045, 21.815], [2.743, 2.818, 20.688], [6.918, 7.579, 18.178], [3.566, 8.072, 20.401], [2.455, 9.768, 20.771], [2.591, 8.133, 15.852], [5.105, 0.858, 22.068], [10.712, 1.509, 18.488], [5.138, 9.616, 14.978], [10.475, 7.837, 21.972], [1.223, 6.248, 22.276], [5.687, 6.16, 17.361], [3.644, 4.61, 20.46], [9.07, 2.131, 13.72], [6.631, 1.549, 23.076], [4.615, 4.757, 18.533], [10.513, 10.133, 18.045], [9.501, 2.768, 22.776], [7.779, 6.137, 20.877], [9.852, 3.18, 15.102], [8.889, 0.678, 21.346], [8.355, 4.66, 15.562], [5.173, 4.746, 21.969], [8.838, 4.137, 18.398], [5.33, 0.843, 17.237], [10.654, 7.962, 16.63], [2.867, 6.098, 18.557], [4.329, 2.822, 22.138], [10.791, 4.899, 14.572], [7.889, 9.396, 18.629], [1.947, 2.575, 18.621], [6.402, 6.574, 22.252], [3.583, 0.954, 20.546], [2.536, 6.272, 20.707], [3.52, 1.283, 17.94], [10.25, 7.451, 14.12], [6.861, 4.101, 22.756], [2.651, 1.176, 16.15], [6.222, 4.351, 15.984], [1.305, 2.516, 14.305], [9.06, 9.424, 16.856], [7.69, 2.615, 21.836], [4.666, 7.606, 15.574], [8.027, 3.143, 12.467], [3.323, 4.883, 13.366], [8.252, 0.495, 14.347], [10.668, 10.355, 11.234], [10.296, 5.205, 17.402], [1.869, 8.115, 17.962], [6.298, 7.947, 20.124], [8.772, 6.44, 12.343], [1.421, 4.674, 18.302], [6.227, 1.992, 18.633], [5.653, 5.793, 14.585], [10.707, 1.273, 12.991], [9.843, 2.518, 16.961]]}, "notes_on_the_results": {"known_limit": "Where our DFT code holds a lanthanide's 4f shell in the core, it uses pslibrary's PAW files with an added f projector. That projector was set by agreement with VASP, so a repeat in VASP isn't wholly independent. "}, "run_times": ["melt and quench of 2 cells with the learned potential PET-MAD, 64 runs (158 atoms): 2,567 to 4,824 s each on 4 vCPUs (AMD EPYC, Intel Xeon).", "r²SCAN relaxation in our DFT code, 128 runs (158 atoms): 110 to 700 s each on 16 vCPUs (AMD EPYC, Intel Xeon).", "HSE06 single point in our DFT code, 4 runs (158 atoms): 462 to 659 s each on 16 vCPUs (AMD EPYC)."]}